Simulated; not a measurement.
{"formula": "Ca3Ag4Sn2", "space_group": "C2/m", "property": "relaxed structure and formation energy", "method": {"name": "r²SCAN", "program": "dft", "known_error": "On alloys and other crystals with few anions or none in our tests, it missed measured formation enthalpies by 0.05 eV per atom and volumes by 1.5% on average. Its competing phases and elements may have used any of our builds. Put on one zero, their energies agreed within 0.13 meV per atom in nine of ten, but about one magnetic run in fifty ended in another state."}, "notes": ["A learned potential took the relaxation's first steps, and DFT finished it. No distortion of lower symmetry was looked for, except any that an order of spins or orbitals brings, so the crystal may be unstable against one.", "The values with spin–orbit coupling rest on a further run, with no atom moved. All the others leave it out.", "The hull is built from a list of measured and predicted phases of these elements, in the same method. Most of those were relaxed by a learned potential and then loosely by DFT, which in a few left the potential's cell as it was.", "In our tests the cohesive energies of 22 transition metals missed by 0.4 eV per atom on average, and a compound carries its elements' errors in proportion.", "The states at the Fermi level are averaged over about 0.1 eV.", "A label such as Ca1 counts that element's sites, in the structure's order.", "The formation energy is relative to fcc Ca, fcc Ag and grey Sn.", "Our list of phases has no other structure of this formula, so none was compared.", "r²SCAN puts grey tin, the reference for Sn, about 0.1 eV per atom too far below white tin, the metal (against the real difference in Mehl et al., arXiv:2010.07168). So a metal's formation energy can be about 0.1 eV too high for each Sn atom, as our fit to measured intermetallics also finds, with a wide scatter. That changes its energy above the hull only where elemental Sn is a competing phase."], "structure": {"cell": {"a": 11.087, "b": 4.756, "c": 9.161, "beta": 114.78}, "sites": [["Ca", "2a", 0, 0, 0], ["Ca", "4i", 0.3484, 0, 0.3162], ["Ag", "4i", 0.0879, 0, 0.422], ["Ag", "4i", 0.2823, 0, 0.9467], ["Sn", "4i", 0.3651, 0, 0.6991]], "relaxed_in": "r²SCAN", "before_relaxation": {"source": "a calculated one from the Alexandria database", "space_group": "C2/m", "cell": {"a": 11.167, "b": 4.793, "c": 9.239, "beta": 115.56}, "sites": [["Ca", "2a", 0, 0, 0], ["Ca", "4i", 0.3483, 0, 0.316], ["Ag", "4i", 0.0855, 0, 0.4194], ["Ag", "4i", 0.2823, 0, 0.9458], ["Sn", "4i", 0.3647, 0, 0.6982]]}}, "values": {"formation_energy_eV_per_atom": -0.41, "energy_above_hull_meV_per_atom": 61, "cohesive_energy_eV_per_atom": 3.1, "band_gap_eV": 0.0, "states_at_fermi_level_per_eV_per_atom": 0.54, "unenhanced_sommerfeld_coefficient_mJ_per_K2_per_mol_of_atoms": 1.27, "density_g_per_cm3": 5.98, "volume_Å3_per_atom": 24.37, "magnetic_order": "none", "formation_energy_with_spin_orbit_eV_per_atom": -0.412, "band_gap_with_spin_orbit_eV": 0.0, "states_at_fermi_level_with_spin_orbit_per_eV_per_atom": 0.53, "dimensions_of_bonding": 3, "is_polar": false, "nearest_neighbours_Å": {"Ag–Sn": 2.76, "Ag–Ag": 2.78, "Ca–Ag": 3.15}, "neighbours": {"Ca1": "8 Ag (4 at 3.28, 2 at 3.36 and 2 at 3.57 Å), 4 Sn at 3.47 Å and 2 Ca at 3.73 Å", "Ca2": "8 Ag at 3.15 to 3.41 Å, 4 Sn (1 at 3.24, 2 at 3.32 and 1 at 3.43 Å) and 2 Ca at 3.63 and 3.73 Å", "Ag1": "3 Sn (2 at 2.76 and 1 at 3.06 Å), 1 Ag at 2.86 Å and 6 Ca at 3.24 to 3.57 Å", "Ag2": "2 Ag at 2.78 Å, 1 Sn at 2.78 Å and 6 Ca at 3.15 to 3.36 Å", "Sn": "4 Ag (2 at 2.76, 1 at 2.78 and 1 at 3.06 Å) and 6 Ca at 3.24 to 3.47 Å"}, "lowest_mixture_of_other_formulas": [{"formula": "CaAgSn", "space_group": "P-6m2", "share_of_atoms": 0.556, "formation_energy_eV_per_atom": -0.564, "structure_is_by_analogy": true}, {"formula": "Ca2Ag7", "space_group": "Cmcm", "share_of_atoms": 0.333, "formation_energy_eV_per_atom": -0.218, "structure_is_from": "the Materials Project"}, {"formula": "Ca2Sn", "space_group": "Pnma", "share_of_atoms": 0.111, "formation_energy_eV_per_atom": -0.766, "structure_is_from": "the Materials Project"}], "energy_above_that_mixture_meV_per_atom": 61}, "notes_on_the_results": {"notes": ["No lower state came from starting with parallel spins."]}, "run_times": {"relaxation_and_ground_state": ["The learned potential PET-MAD, first guess at the structure, which DFT may not use (9 atoms): 11 s on 4 vCPUs (AMD EPYC).", "r²SCAN single point, 2 runs (9 atoms): 13 s (50 k-points, spin-polarised) and 13 s (192 k-points, light settings) on 4 vCPUs (AMD EPYC).", "r²SCAN single point, 3 runs (9 atoms): from 9 s (192 k-points, spin-polarised, light settings) to 14 s (432 k-points) on 16 vCPUs (AMD EPYC), summing to 32 s.", "r²SCAN relaxation, 2 runs (9 atoms): 13 s (192 k-points, 5 steps) and 15 s (432 k-points, 4 steps) on 16 vCPUs (AMD EPYC).", "r²SCAN single point with band energies (9 atoms, 192 k-points, bands at 298 k-points): 17 s on 16 vCPUs (AMD EPYC).", "r²SCAN single point with density of states (9 atoms, 100 k-points, 800-point k-mesh for the density of states): 18 s on 16 vCPUs (AMD EPYC).", "r²SCAN+SOC single point with density of states (9 atoms, 100 k-points, 800-point k-mesh for the density of states): 47 s on 16 vCPUs (AMD EPYC).", "Together these used 40 vCPU-minutes."]}}